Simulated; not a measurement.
{"formula": "Ba3VO5", "space_group": "I4/mcm", "property": "magnetic ordering temperature, exchange couplings and magnons", "method": {"name": "r²SCAN+U (U = 1 eV on V) fit to collinear orders' energies, with a classical Monte Carlo", "program": "The DFT code and UppASD 6.0.2", "known_error": "On oxides and fluorides with a U it was mostly too low, and came within a quarter of the measured ordering temperature for 7 of 9 in our first test but only 1 of 11 in a second, where it gave 0.1 to 2 times the measured one, and it was far too high for a ferromagnetic iodide."}, "notes": ["These values belong to the calculated collinear order, which may well not be the real one, and another order would have others.", "The couplings are from the energies of collinear orders, with the relaxed crystal held. 12 runs were made, in cells of up to 36 atoms. The k-meshes have 15 to 32 points.", "The model leaves out anisotropy, which can hold a collinear order against a small gain.", "The Curie–Weiss temperature is much rougher than an ordering temperature, and can have the wrong sign where couplings compete.", "A coupling's neighbours are the number of such pairs that an atom of its first site has, on average.", "With the same couplings, quantum spins S would have mean-field and Curie–Weiss temperatures (S + 1)/S times as large as these classical ones.", "With a U the couplings and magnons may still be too strong. Classical spins order too low, which can hide that in the temperature.", "The remaining notes are on the crystal's structure and ground state.", "r²SCAN+U can choose the wrong magnetic order, or give one to a crystal that really has none.", "A U can give moments to a compound with one d electron that really has none, as it does the metal SrVO₃, and VO₂, whose ions really pair."], "caution": "Some of these results are doubtful; see the notes after them.", "values": {"neel_temperature_K": null, "mean_field_temperature_K": null, "curie_weiss_temperature_K": -1.2, "model_keeps_the_order": false, "magnon_bandwidth_meV": null, "mean_spins_with_what_they_induce_μB": {"V": 1.0}, "chief_couplings": [{"pair": "V–V", "distance_Å": 5.14, "neighbours": 4, "spins": "opposed", "J_meV": -0.01}, {"pair": "V–V", "distance_Å": 5.94, "neighbours": 2, "spins": "opposed", "J_meV": -0.01}, {"pair": "V–V", "distance_Å": 7.27, "neighbours": 4, "spins": "parallel", "J_meV": 0.0}, {"pair": "V–V", "distance_Å": 7.86, "neighbours": 8, "spins": "parallel", "J_meV": -0.02}, {"pair": "V–V", "distance_Å": 9.39, "neighbours": 8, "spins": "opposed", "J_meV": -0.01}]}, "structure": {"cell": {"a": 7.27, "c": 11.89}, "sites": [["Ba", "4a", 0, 0, 0.25], ["Ba", "8h", 0.1796, 0.6796, 0], ["V", "4b", 0, 0.5, 0.25], ["O", "4c", 0, 0, 0], ["O", "16l", 0.1358, 0.6358, 0.344]], "relaxed_in": "r²SCAN+U (U = 1 eV on V)", "starting_structure": "a calculated one from the Materials Project"}, "ground_state": {"method": "r²SCAN+U", "program": "dft", "energy_above_hull_meV_per_atom": 0, "magnetic_order": "antiferromagnetic", "kind_of_order_is_decided_in_this_method": false}, "notes_on_the_results": {"notes": ["They are fitted to E = −Σ J e·e over pairs of unit vectors, so a positive J favours parallel spins. There are 5 couplings, out to 9.4 Å, which take in those of longer bonds. The fit misses the energies by 0.00 meV per spin, where those energies span 0.26 meV per spin. One of the orders lies 0.13 meV per spin below the calculated order.", "All of one atom's couplings add up to: V −0.04 meV. In such a sum each counts as positive where it favours this order. In the model, parallel spins lie 0.13 meV per spin above this order, with the structure held.", "Cooled in UppASD, the model ends in another collinear order, 0.13 meV per spin below this order. In that state the V–V pairs at 5.14 Å that are opposed in this order have a mean cosine of +1.00, and the V–V pairs at 7.86 Å that are parallel in this order have a mean cosine of −1.00.", "In a classical Monte Carlo (UppASD) the cooled state orders at 0.71 K, against 0.83 K in mean field. Since that state isn't the collinear order that was calculated, neither of its temperatures is given as a value. The order's stiffness depends on distant couplings, which stand in for all longer ones, so the Monte Carlo's figure is rough.", "The remaining notes are on the crystal's structure and ground state.", "The magnetic order is undecided, since the lowest states are too close to rank with confidence.", "The gap depends on the order: in r²SCAN+U and on the same k-points, another state, with a net moment of 1.0 μB per formula unit, has a gap that is 0.17 eV narrower."]}, "run_times": {"this_property": ["r²SCAN+U single point, 6 runs (spin-polarised): from 21 s (18 atoms, 32 k-points) to 74 s (36 atoms, 16 k-points) on 4 vCPUs, summing to 4.7 min.", "r²SCAN+U single point, 6 runs (36 atoms, spin-polarised): from 24 s (15 k-points) to 35 s (16 k-points) on 16 vCPUs, summing to 2.9 min.", "UppASD, classical Heisenberg Monte Carlo temperature scan with the model's ground state (2 spins and 26 couplings per cell, supercells of some thousands of spins): 32 s on 16 vCPUs (AMD EPYC).", "Together these used 73 vCPU-minutes."]}}